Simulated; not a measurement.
{"formula": "YGaSn2", "space_group": "I4/mmm", "property": "Mössbauer parameters", "of": {"nucleus": "119Sn"}, "method": {"name": "r²SCAN", "program": "dft", "known_error": "In our tests its isomer shifts missed 27 measured ones by 0.12 mm/s on average, and its splittings were typically a quarter off, and too large for tin(II)."}, "notes": ["The parameters are for atoms at rest. Velocities are for the γ ray of 23.87 keV. The splitting has the sign of eQVzz, for the excited level's tabulated quadrupole moment Q of −132 mb (Stone, IAEA, INDC(NDS)-0833, 2021).", "The isomer shift is against CaSnO₃ or SnO₂, from the density at the nucleus by a straight line that is fitted to the measured shifts of 27 sites. How well it ranks similar crystals hasn't been tested.", "Spin–orbit coupling is left out, which can move the gradients at and beside Sn. In our tests it moved some heavy elements' by next to nothing, and Bi's in Bi₂Se₃ by over half.", "The remaining notes are on the crystal's structure and ground state.", "r²SCAN puts grey tin, the reference for Sn, about 0.1 eV per atom too far below white tin, the metal (against the real difference in Mehl et al., arXiv:2010.07168). So a metal's formation energy can be about 0.1 eV too high for each Sn atom, as our fit to measured intermetallics also finds, with a wide scatter. That changes its energy above the hull only where elemental Sn is a competing phase."], "structure": {"cell": {"a": 4.399, "c": 9.773}, "sites": [["Y", "2a", 0, 0, 0], ["Ga", "2b", 0, 0, 0.5], ["Sn", "4d", 0, 0.5, 0.25]], "relaxed_in": "r²SCAN", "starting_structure": "a calculated one from the Alexandria database"}, "values": {"sites": {"Sn": {"isomer_shift_mm_per_s": 2.19, "quadrupole_splitting_mm_per_s": 0.9, "Vzz_1e21_V_per_m2": -10.8, "asymmetry": 0, "Vzz_axis": "along c"}}}, "ground_state": {"method": "r²SCAN", "program": "dft", "energy_above_hull_meV_per_atom": 81, "magnetic_order": "none"}, "notes_on_the_results": {"notes": ["By Löwdin's projections, Sn's valence shell holds 1.39 s and 2.60 p electrons, of which the p orbital along the axis of Vzz holds 0.96 electrons, and the two across it 0.82 each on average. These counts move charge from anions to cations, so they compare only between sites with like neighbours, and to about 0.03 electron. In our tests an imbalance of under 0.2 electron followed the gradient poorly. In a few test crystals an s electron was worth about +3.6 mm/s of shift, and a p electron −0.4."]}, "run_times": {"this_property": ["r²SCAN single point with electric field gradients (4 atoms, 10,800 k-points): 13 s on 16 vCPUs (AMD EPYC).", "r²SCAN single point with electric field gradients (4 atoms, 4,500 k-points): 20 s on 4 vCPUs (AMD EPYC).", "r²SCAN single point (4 atoms, 2,304 k-points): 16 s on 4 vCPUs (AMD EPYC).", "Together these used 5.9 vCPU-minutes."]}}